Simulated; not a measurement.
{"formula": "FeNiPd", "space_group": "C2/m", "property": "relaxed structure and formation energy", "method": {"name": "r²SCAN", "program": "dft", "known_error": "On magnetic metals in our tests, it missed measured formation enthalpies by 0.08 eV per atom and volumes by 2% on average. Its competing phases and elements may have used any of our builds. Put on one zero, their energies agreed within 0.13 meV per atom in nine of ten, but about one magnetic run in fifty ended in another state."}, "notes": ["A learned potential took the relaxation's first steps, and DFT finished it. No distortion of lower symmetry was looked for, except any that an order of spins or orbitals brings, so the crystal may be unstable against one.", "The hull is built from a list of measured and predicted phases of these elements, in the same method. Most of those were relaxed by a learned potential and then loosely by DFT, which in a few left the potential's cell as it was.", "In our tests the cohesive energies of 22 transition metals missed by 0.4 eV per atom on average, and a compound carries its elements' errors in proportion.", "The states at the Fermi level are averaged over about 0.1 eV.", "The formation energy is relative to ferromagnetic bcc Fe, ferromagnetic fcc Ni and fcc Pd (ferromagnetic in r²SCAN, unlike the real metal; the moments lower that metal by about 10 meV per Pd atom).", "Our list of phases has no other structure of this formula, so none was compared.", "r²SCAN puts the magnetic metals Cr, Fe and Co too low in energy beside many of their compounds, so one that has been made can seem unstable, most of all where that element is among its competing phases. In our tests, the formation energies of CoSb, Co₂P, Zr₂Co, HfCo₂, FeGe, FeSi and Cr₃Si lay about 0.1 to 0.2 eV per atom above measured ones, but those of Pt's alloys with Cr or Fe (CrPt₃, FePt, FePt₃ and Fe₃Pt) lay about as far below.", "r²SCAN can give a metal moments that are too large, or that the real one lacks, and can choose the wrong order."], "structure": {"cell": {"a": 8.494, "b": 3.548, "c": 5.329, "beta": 109.28}, "sites": [["Fe", "4i", 0.0022, 0, 0.2648], ["Ni", "4i", 0.3408, 0, 0.4276], ["Pd", "4i", 0.3327, 0, 0.9034]], "relaxed_in": "r²SCAN", "before_relaxation": {"source": "a calculated one from the Alexandria database", "space_group": "C2/m", "cell": {"a": 8.492, "b": 3.632, "c": 5.318, "beta": 109.22}, "sites": [["Fe", "4i", 0.0038, 0, 0.2664], ["Ni", "4i", 0.3404, 0, 0.4255], ["Pd", "4i", 0.3324, 0, 0.9044]]}}, "values": {"formation_energy_eV_per_atom": -0.084, "energy_above_hull_meV_per_atom": 57, "cohesive_energy_eV_per_atom": 4.56, "band_gap_eV": 0.0, "states_at_fermi_level_per_eV_per_atom": 0.61, "unenhanced_sommerfeld_coefficient_mJ_per_K2_per_mol_of_atoms": 1.43, "density_g_per_cm3": 9.68, "volume_Å3_per_atom": 12.63, "magnetic_order": "ferromagnetic", "kind_of_order_is_decided_in_this_method": true, "net_moment_μB_per_formula_unit": 4.07, "dimensions_of_bonding": 3, "is_polar": false, "nearest_neighbours_Å": {"Fe–Ni": 2.48, "Ni–Pd": 2.56}, "neighbours": {"Fe": "5 Ni (2 at 2.48, 2 at 2.56 and 1 at 2.72 Å), 2 Fe at 2.52 and 2.81 Å and 5 Pd (2 at 2.60, 2 at 2.66 and 1 at 2.69 Å) [cuboctahedron]", "Ni": "5 Fe (2 at 2.48, 2 at 2.56 and 1 at 2.72 Å), 3 Ni (1 at 2.56 and 2 at 2.63 Å) and 4 Pd (1 at 2.56, 2 at 2.59 and 1 at 2.77 Å) [cuboctahedron]", "Pd": "4 Ni (1 at 2.56, 2 at 2.59 and 1 at 2.77 Å), 5 Fe (2 at 2.60, 2 at 2.66 and 1 at 2.69 Å) and 3 Pd (2 at 2.67 and 1 at 2.68 Å) [cuboctahedron]"}, "lowest_mixture_of_other_formulas": [{"formula": "FePd2", "space_group": "I4/mmm", "share_of_atoms": 0.5, "formation_energy_eV_per_atom": -0.161, "structure_is_from": "Alexandria"}, {"formula": "FeNi3", "space_group": "Pm-3m", "share_of_atoms": 0.333, "formation_energy_eV_per_atom": -0.13, "structure_is_from": "the Materials Project"}, {"formula": "FeNi", "space_group": "P4/mmm", "share_of_atoms": 0.167, "formation_energy_eV_per_atom": -0.105, "structure_is_from": "the Materials Project"}], "energy_above_that_mixture_meV_per_atom": 57}, "run_times": {"relaxation_and_ground_state": ["The learned potential PET-OMat, first guess at the structure, which DFT may not use (6 atoms): 10 s on 4 vCPUs (AMD EPYC).", "r²SCAN single point, 5 runs (6 atoms): from 12 s (135 k-points, spin-polarised) to 26 s (576 k-points, spin-polarised, light settings) on 4 vCPUs (AMD EPYC), summing to 93 s.", "r²SCAN single point, 12 runs (spin-polarised): from 9 s (12 atoms, 288 k-points, light settings) to 22 s (6 atoms, 1,280 k-points) on 16 vCPUs (AMD EPYC), summing to 2.6 min.", "r²SCAN relaxation, 3 runs (spin-polarised): from 20 s (6 atoms, 480 k-points, 7 steps) to 33 s (12 atoms, 280 k-points, 7 steps) on 16 vCPUs (AMD EPYC), summing to 79 s.", "r²SCAN single point with band energies, 2 runs (6 atoms, 1,280 k-points, spin-polarised): 21 s (bands at 380 k-points) and 25 s (bands at 381 k-points) on 16 vCPUs (AMD EPYC).", "Together these used 83 vCPU-minutes."]}}